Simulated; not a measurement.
{"formula": "Pb2Pd(SeO3)2Cl2", "space_group": "P2_1/c", "property": "large polarons", "method": {"name": "r²SCAN, by Fröhlich's model and Feynman's solution of it, from the band masses, the Born charges and the vibrations at Γ", "program": "dft", "known_error": "In our tests on six simple semiconductors and halides, the electrons' coupling lay within 20% of the value that follows from measurements in five (listed by Devreese, arXiv:cond-mat/0004497) and was half of it in CuCl (whose measured phonon we took from memory), and holes, edges of d or f bands and compounds of Pb, Bi or Po weren't tested."}, "notes": ["Spin–orbit coupling is left out. Where an edge is made of the levels of Pb or Se, other than s levels, it can change that carrier's mass severalfold, and the other values change with the mass.", "Masses are in electron masses, at the polar phonons' energy from each band edge, and α is the Fröhlich coupling. The model leaves out short-range forces, which can trap a carrier whatever its α.", "Here k is in the reciprocal vectors of the cell that is given.", "The remaining notes are on the crystal's structure and ground state.", "In our tests on compounds of Rh, Ir, Pd, Pt or Au with oxygen or a halogen, the gap in r²SCAN was typically 30 to 50% narrower than HSE06's, which may itself be too wide."], "structure": {"cell": {"a": 8.354, "b": 5.285, "c": 13.144, "beta": 124.04}, "sites": [["Pb", "4e", 0.3365, 0.0591, 0.8063], ["Pd", "2a", 0, 0, 0], ["Se", "4e", 0.2894, 0.0371, 0.5258], ["Cl", "4e", 0.0593, 0.5844, 0.6903], ["O", "4e", 0.1723, 0.2003, 0.5807], ["O", "4e", 0.4309, 0.2348, 0.0242], ["O", "4e", 0.4391, 0.6152, 0.1621]], "relaxed_in": "r²SCAN", "starting_structure": "a calculated one from the Materials Project"}, "values": {"electron_frohlich_coupling": 4.43, "electron_polaron_binding_meV": 131, "electron_polaron_mass_m_e": 4.4, "hole_frohlich_coupling": 4.48, "hole_polaron_binding_meV": 133, "hole_polaron_mass_m_e": 4.6, "mean_longitudinal_polar_phonon_meV": 28}, "ground_state": {"method": "r²SCAN", "program": "dft", "energy_above_hull_meV_per_atom": 0, "magnetic_order": "none"}, "notes_on_the_results": {"notes": ["ε∞ is 4.43 and ε₀ is 14.1, and 1/ε∞ − 1/ε₀, as a mean over directions, is 0.154. The longitudinal polar modes that screen most lie between 12 and 92 meV. One mean stands for them only roughly.", "Electrons, at Γ: the conductivity mass is 1.4, and α uses ⟨√m⟩² = 1.4. Summed over the polar modes, α is 4.43, and with a mean phonon of 28 meV the length √(ħ/2mω) is 9.8 Å. The polaron is bound by 131 meV, and its mass is 4.4. Another valley at a point near k = (0.5, 0.27, 0), 0.09 eV further from the gap, is left out.", "Holes, at the zone-boundary point k = (0.5, 0, 0): the conductivity mass is 1.5, and α uses ⟨√m⟩² = 1.5. Summed over the polar modes, α is 4.48, and with a mean phonon of 28 meV the length √(ħ/2mω) is 9.6 Å. The polaron is bound by 133 meV, and its mass is 4.6. Another valley at the zone-boundary point k = (0.5, 0.5, −0.5), 0.12 eV further from the gap, is left out."]}, "run_times": {"this_property": ["r²SCAN DFPT Γ-point phonons, permittivity and Born charges with their ground state (26 atoms, 36 k-points, further k-points of its own for the field's response): 2.9 min on 16 vCPUs (Intel Xeon).", "r²SCAN single point with band energies, 8 runs (26 atoms, 24 k-points): from 14 s (bands at 14 k-points) to 47 s (bands at 105 k-points) on 16 vCPUs (Intel Xeon), summing to 2.9 min.", "Together these used 93 vCPU-minutes."]}}